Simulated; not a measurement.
{"formula": "RhIrZn4Si2", "space_group": "P-6m2", "property": "Mössbauer parameters", "of": {"nucleus": "193Ir"}, "method": {"name": "r²SCAN", "program": "dft", "known_error": "These runs use's own PAW data, which differ from the ground state's."}, "notes": ["Spin–orbit coupling is left out, which can move the gradients at and beside Ir. In our tests it moved some heavy elements' by next to nothing, and Bi's in Bi₂Se₃ by over half."], "structure": {"cell": {"a": 4.039, "c": 8.243}, "sites": [["Rh", "1a", 0, 0, 0], ["Ir", "1d", "1/3", "2/3", 0.5], ["Zn", "2g", 0, 0, 0.3216], ["Zn", "2h", "1/3", "2/3", 0.1747], ["Si", "1e", "2/3", "1/3", 0], ["Si", "1f", "2/3", "1/3", 0.5]], "relaxed_in": "r²SCAN", "starting_structure": "a calculated one from the Open Quantum Materials Database"}, "values": {"sites": {"Ir": {"isomer_shift_mm_per_s": 0.57, "quadrupole_splitting_mm_per_s": -0.14, "Vzz_1e21_V_per_m2": -0.93, "asymmetry": 0, "Vzz_axis": "along c"}}}, "ground_state": {"method": "r²SCAN", "program": "dft", "energy_above_hull_meV_per_atom": 2, "magnetic_order": "none"}, "notes_on_the_results": {"notes": ["The parameters are for atoms at rest. Velocities are for the γ ray of 73 keV. The splitting has the sign of eQVzz, for the ground level's tabulated quadrupole moment Q of +751 mb (Stone, IAEA, INDC(NDS)-0833, 2021).", "At Ir, a coarser mesh of k-points changes the quadrupole splitting by 0.01 mm/s.", "By Löwdin's projections in the DFT code, Ir's d orbitals hold 8.38 electrons, and dxy + dx²−y² − (dxz + dyz)/2 − dz² is −0.08, with z along the axis of Vzz. These counts move charge from anions to cations, so they compare only between sites with like neighbours, and to about 0.03 electron. A positive imbalance makes Vzz more positive, but uneven p orbitals, which aren't counted, often outweigh it.", "The isomer shift is against Ir metal, from the density at the nucleus by a straight line that is fitted to the measured shifts of 7 sites. So few sites make the known error itself unsure, and five of them are complex ions, which we calculated in salts of our own choice."]}, "run_times": {"this_property": ["r²SCAN single point with electric field gradients (8 atoms, 4,000 k-points): 1.7 min on 4 vCPUs (Intel Xeon).", "r²SCAN single point with electric field gradients on a coarser k-mesh as a check (8 atoms, 2,048 k-points): 32 s on 4 vCPUs (Intel Xeon).", "r²SCAN single point (8 atoms, 864 k-points): 22 s on 4 vCPUs (AMD EPYC).", "Together these used 10 vCPU-minutes."]}}